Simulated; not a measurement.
{"formula": "Hf2ZrAgN", "space_group": "P4/mmm", "property": "plasma frequency and Fermi velocity", "method": {"name": "r²SCAN", "program": "The DFT code and BoltzTraP2 26.3.1", "known_error": "In our tests on 28 metals, its plasma frequencies missed the measured ones by 13% in the median and were mostly too high, most of all in the magnets Fe and FeSn, at 1.7 and 2.6 times the measured."}, "notes": ["BoltzTraP2 interpolated the bands from 225 irreducible k-points. The sums over the Fermi surface are at 300 K, without spin–orbit coupling. The plasma frequency is Drude's, unscreened. All electrons are taken to have one mean free path λ, which isn't calculated. Correlations that make electrons heavier are left out."], "structure": {"cell": {"a": 4.404, "c": 4.468}, "sites": [["Hf", "2e", 0, 0.5, 0.5], ["Zr", "1a", 0, 0, 0], ["Ag", "1c", 0.5, 0.5, 0], ["N", "1b", 0, 0, 0.5]], "relaxed_in": "r²SCAN", "starting_structure": "a calculated one from the Alexandria database"}, "values": {"plasma_frequency_eV": 4.05, "rms_fermi_velocity_1e5_m_per_s": 5.05, "resistivity_times_mean_free_path_1e-16_ohm_m2": 15.3, "lowest_plasma_frequency_eV": 3.95, "highest_plasma_frequency_eV": 4.24, "resistivity_times_mean_free_path_along_best_axis_1e-16_ohm_m2": 14.4, "resistivity_times_mean_free_path_along_worst_axis_1e-16_ohm_m2": 15.8}, "ground_state": {"method": "r²SCAN", "program": "dft", "energy_above_hull_meV_per_atom": 82, "magnetic_order": "none"}, "notes_on_the_results": {"notes": ["The plasma frequency is 3.95 eV in the ab plane and 4.24 along c, with a root mean square of 4.05. On their own k-mesh, these sums have 0.43 states per eV and atom at the Fermi level.", "The resistivity times λ is 15.8 × 10⁻¹⁶ Ω m² in the ab plane and 14.4 along c, with a harmonic mean of 15.3."]}, "run_times": {"this_property": ["r²SCAN single point with band energies, 3 runs (5 atoms, 490 k-points): from 14 s (bands at 225 k-points) to 26 s (bands at 320 k-points) on 4 vCPUs (Intel Xeon), summing to 58 s.", "BoltzTraP2, band interpolation and Boltzmann transport, 2 runs (5 atoms, 5 bands): 5 s (100 irreducible k-points) and 5 s (225 irreducible k-points) on 4 vCPUs (AMD EPYC).", "Together these used 4.5 vCPU-minutes."]}}